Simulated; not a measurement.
{"formula": "VSiF6", "space_group": "R-3", "property": "Bader charges", "method": {"name": "r²SCAN+U (U = 1 eV on V), with Bader's analysis of the density", "program": "our DFT code", "known_error": "In our tests on over 100 crystals, our DFT code's and VASP's mean charges of an element differed by 0.01 e in the median, and by about 0.3 e at most, in perchlorates, where our DFT code's match a calculation with all the electrons."}, "notes": ["A Bader charge is not an oxidation state: in a salt it's usually smaller, and in an alloy it also counts how the atoms share the space.", "Our own script averages the atoms' charges, and gives any maximum of the density on a bond between two like atoms of a non-metal or metalloid to those atoms.", "The remaining notes are on the crystal's structure and ground state.", "In our tests on five chlorides and bromides, the gap in r²SCAN with a U was up to 1.5 eV too narrow. We have tested no fluoride, whose gap may be several eV too narrow.", "r²SCAN+U can choose the wrong magnetic order, or give one to a crystal that really has none."], "caution": "The crystal's structure or ground state is in some doubt; see the notes after the results.", "structure": {"cell": {"a": 4.933, "c": 13.118}, "sites": [["V", "3a", 0, 0, 0], ["Si", "3b", 0, 0, 0.5], ["F", "18f", 0.027, 0.2925, 0.5744]], "relaxed_in": "r²SCAN+U (U = 1 eV on V)", "starting_structure": "a calculated one from the Alexandria database"}, "values": {"mean_charges_e": {"V": 1.68, "Si": 3.43, "F": -0.85}, "mean_basin_volumes_Å3": {"V": 10.5, "Si": 2.3, "F": 13.2}}, "ground_state": {"method": "r²SCAN+U", "program": "our DFT code", "energy_above_hull_meV_per_atom": 0, "magnetic_order": "ferromagnetic", "kind_of_order_is_decided_in_this_method": false}, "notes_on_the_results": {"notes": ["The remaining notes are on the crystal's structure and ground state.", "The magnetic order is undecided, since the lowest states are too close to rank with confidence.", "The gap depends on the order: in r²SCAN+U and on the same k-points, another state, with opposed spins and no net moment, has a gap that is 0.12 eV wider."]}, "run_times": {"this_property": ["Our DFT code, r²SCAN+U single point with Bader charges (8 atoms, 8×8×8 k-mesh, spin-polarised): 31 s on 4 vCPUs (AMD EPYC)."]}}